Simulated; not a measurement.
{"formula": "Zr2CoPt9", "space_group": "P4/mmm", "property": "magnetic ground state among collinear orders", "method": {"name": "r²SCAN", "program": "dft", "known_error": "On metals of V to Ni other than oxides and halides in our tests, it told rightly whether a magnet has a net moment or is an antiferromagnet in 82 of 96, made strong magnets' net moments 14% too large on average, and gave moments to 13 of 22 that have no magnetic order. Its competing phases and elements may have used any of our builds. Put on one zero, their energies agreed within 0.13 meV per atom in nine of ten, but about one magnetic run in fifty ended in another state."}, "notes": ["The moments are spins alone, and a site's is that within a sphere whose radius is about 0.4 of its atom's shortest bond.", "A label such as Pt1 counts that element's sites, in the structure's order.", "The values with spin–orbit coupling rest on a further run, with no atom moved and the spins started along c. All the others leave it out.", "r²SCAN puts the magnetic metals Cr, Fe and Co too low in energy beside many of their compounds, so one that has been made can seem unstable, most of all where that element is among its competing phases.", "Plain r²SCAN's moments in the antiferromagnetic metals that we tested were about right where the measured ones are large, but 1 to 2 μB too high where those are about 2 μB or less. Plain r²SCAN also gives moments, small or large, to many metals that have no magnetic order."], "caution": "Some of these results are doubtful; see the notes after them.", "values": {"magnetic_order": "antiferromagnetic", "kind_of_order_is_decided_in_this_method": true, "net_moment_μB_per_formula_unit": 0.0, "site_moments_μB": {"Co": [2.42, -2.42], "Pt1": [0.24, -0.24], "Pt4": [0.13, -0.13]}, "with_spin_orbit": {"sizes_of_spin_moments_μB": {"Co": 2.41, "Pt": {"from": 0.0, "to": 0.23}}}, "without_it_on_the_same_k_points": {"sizes_of_spin_moments_μB": {"Co": 2.42, "Pt": {"from": 0.0, "to": 0.25}}}, "list_of_orders": [{"order": "the ground state's order (spins opposed in none of the Co–Co pairs at 3.98 Å and all at 11.90 Å)", "energy_meV_per_magnetic_atom": -101}, {"order": "spins opposed in all of the Co–Co pairs at 3.98 Å and all at 11.90 Å", "energy_meV_per_magnetic_atom": -74}, {"order": "spins opposed in half of the Co–Co pairs at 3.98 Å and none at 11.90 Å", "energy_meV_per_magnetic_atom": -22}, {"order": "spins opposed in half of the Co–Co pairs at 3.98 Å and all at 11.90 Å", "energy_meV_per_magnetic_atom": -19.9}, {"order": "parallel spins", "energy_meV_per_magnetic_atom": 0}]}, "structure": {"cell": {"a": 3.985, "c": 11.873}, "sites": [["Zr", "2g", 0, 0, 0.3262], ["Co", "1a", 0, 0, 0], ["Pt", "1c", 0.5, 0.5, 0], ["Pt", "2e", 0, 0.5, 0.5], ["Pt", "2h", 0.5, 0.5, 0.3307], ["Pt", "4i", 0, 0.5, 0.1605]], "relaxed_in": "r²SCAN", "starting_structure": "a calculated one from the Alexandria database"}, "ground_state": {"method": "r²SCAN", "program": "dft", "energy_above_hull_meV_per_atom": 7}, "notes_on_the_results": {"notes": ["By their coarse meshes of k-points, the list's energies can be several meV off.", "Spins are parallel out to 11.27 Å, and opposed in all of the Co–Co pairs at 11.87 Å and in none at 11.96 Å. The spins form alternating (001) layers, 11.9 Å apart.", "This is the lowest state found from seven collinear starts. The list's distances and energies, per Co, are from rougher runs with fewer k-points, on the structure relaxed from parallel spins. With the two compared states relaxed and with the full k-points, this state lies 89 meV per Co below parallel spins. The list leaves out further states, from +36 up."]}}